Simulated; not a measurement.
{"formula": "Sr5Ge2N6", "space_group": "C2/c", "property": "point defect", "of": {"defect": "La on Sr's site", "site": ["Sr", "8f", 0.1553, 0.4122, 0.7155]}, "method": {"name": "HSE06 supercell at one k-point, with the atoms held where r²SCAN left them after a search in PBEsol, and corrected for its size", "program": "VASP 6.6.1, with our DFT code for the band gap and the permittivities, and pydefect 0.10.1 for the correction", "known_error": "Twenty donors' levels were 0.13 eV from measured ones on average, but the eight deeper than 0.1 eV were 0.3 off and the worst 1.2."}, "notes": ["Charges from +1 to −1 were calculated, in a supercell of 78 atoms whose images lie 10.4 Å apart. There, at one mean-value k-point, away from Γ, VASP relaxed twelve defect structures with PBEsol, and then, with r²SCAN, the best at each charge that the defect held. A relaxation stops, often at its first step in the second functional, once it is predicted to gain under 4 meV more in the first or 8 meV in the second, and that gain is counted. One that runs out of steps may have up to 50 meV left. The size correction (after Kumagai and Oba) uses a static permittivity of 17 to 37 by axis. Of three sites it is on the one that is lowest at a charge of +1, by 0.12 and 0.27 eV in PBEsol. Its other charges were started only there, and on another site its levels may differ.", "Only the nearest neighbours are listed, so longer bonds may be left out.", "The remaining notes are on the crystal's structure and ground state.", "The gap in r²SCAN is typically 20 to 30% too narrow, by our tests."], "caution": "Some of these results are doubtful; see the notes after them.", "values": {"host_band_gap_eV": 2.51, "stable_charges": [1, 0], "transition_levels": [{"charges": "+1/0", "above_valence_band_eV": 2.51, "below_conduction_band_eV": 0.0, "kind": "shallow donor"}]}, "structure": {"cell": {"a": 10.381, "b": 6.556, "c": 13.561, "beta": 100.17}, "sites": [["Sr", "4e", 0, 0.1215, 0.25], ["Sr", "8f", 0.0581, 0.2344, 0.9968], ["Sr", "8f", 0.1553, 0.4122, 0.7155], ["Ge", "8f", 0.223, 0.3746, 0.4239], ["N", "8f", 0.0564, 0.4613, 0.373], ["N", "8f", 0.1484, 0.0435, 0.6483], ["N", "8f", 0.2169, 0.0744, 0.4364]], "relaxed_in": "r²SCAN", "starting_structure": "a calculated one from the Materials Project"}, "ground_state": {"method": "r²SCAN", "program": "our DFT code", "energy_above_hull_meV_per_atom": 0, "magnetic_order": "none"}, "notes_on_the_results": {"notes": ["VASP then ran HSE06 on two of the defect's structures and on the perfect cell, with the atoms held. Those are the states that were stable in r²SCAN or might become so, with any other spin that lay lowest in PBEsol but that neither of the two could hold, and the hybrid hasn't tested any other charge. The valence-band top is the perfect cell's highest level, moved by r²SCAN's step from its k-point to the true top, and the gap of 2.5 eV is HSE06's by our DFT code.", "As the Fermi level rises through the gap, the defect's charge goes from +1 to 0. (+1/0) is shallow: no deeper state of its electron was found, and a hydrogen-like model with a calculated band mass of 0.31 free-electron masses binds it by under 0.01 eV. No negative state was found to be stable in the gap.", "Counting from the valence-band top, the study from r²SCAN's energies, in the same gap, has (+1/0) shallow, under 0.01 eV from the conduction-band bottom by a hydrogen-like model.", "At a charge of +1, it has 5 N at 2.35 to 2.59 Å, where Sr had 5 N at 2.46 to 2.66 Å.", "Where La has a partly filled d or f shell, its levels are less sure, since its structures and spins come from semilocal functionals, and a hybrid too can misplace such a shell. At a charge of −1 the extra electrons spread widely from each of the search's usual starting structures that settled in PBEsol, whose conduction band lies too low. So four distorted starting structures were relaxed again at a k-point where that band lies 0.55 eV higher. None gave a settled structure with those electrons localised in the gap. A DX centre isn't ruled out.", "A shallow level's depth isn't the hybrid's own, since the model takes its mass and permittivity from the study in r²SCAN. HSE06 often makes so wide a gap too narrow, by a few tenths of an eV or, in the widest, by over 2 eV, so levels may lie further from one edge or both than is given, and one just inside the true gap may be missed."]}, "run_times": {"this_property": ["Our DFT code, r²SCAN single point (26 atoms, 24 k-points): 23 s on 4 vCPUs (AMD EPYC).", "Our DFT code, HSE06 single point with band energies (26 atoms, 30 k-points, bands at 3 k-points): 4.0 min on 16 vCPUs (AMD EPYC).", "Our DFT code, r²SCAN single point with band energies (26 atoms, 50 k-points, bands at 4 k-points): 26 s on 16 vCPUs (Intel Xeon).", "Our DFT code, r²SCAN DFPT Γ-point phonons, permittivity and Born charges with their ground state (26 atoms, 32 k-points, further k-points of its own for the field's response): 2.4 min on 16 vCPUs (AMD EPYC).", "Our DFT code, r²SCAN DFPT Γ-point phonons with their ground state (26 atoms, 147 k-points): 4.1 min on 16 vCPUs (AMD EPYC).", "pydefect, finite-size charge corrections, 12 runs: 2 to 4 s each on 4 vCPUs (AMD EPYC), summing to 36 s.", "Its runs, timed or not, include those on the perfect crystal, and the semilocal search for the defect's structures."]}}